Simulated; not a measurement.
{"formula": "Rb3NpSb3Se8", "space_group": "R-3m", "property": "effective masses", "method": {"name": "r²SCAN+rVV10 without spin–orbit coupling or phonons, as the bare bands' conductivity masses, averaged over each edge's carriers at 300 K", "program": "The DFT code and BoltzTraP2 26.3.1", "known_error": "We have no test on magnets or on bands as narrow as its electrons', whose masses depend strongly on the functional, and whose real carriers often hop as small polarons."}, "notes": ["A carrier's mass is the harmonic mean over directions.", "The distance to the next band is the least at one k-point, among the states within 0.1 eV of the edge.", "The masses are averaged over magnetic domains.", "The moments are held in their order, which a real crystal may have lost at 300 K. Another order, even of nearly the same energy, can halve or double a heavy mass.", "In reality an actinide's 5f bands are much changed by spin–orbit coupling and by correlation, which are left out, so the figures for any edge that is made of them are only a rough guide.", "The remaining notes are on the crystal's structure and ground state.", "A partly filled 5f shell has several states in r²SCAN, and a calculation can end in one that is up to 0.1 eV per atom above the lowest, with another gap and another ranking of the magnetic orders.", "The ground state's moments on neptunium are the spins alone, without the orbital moments that spin–orbit coupling brings. The real moments on neptunium, and their order, may be quite different, or they may vanish.", "r²SCAN puts the filled 5f levels of neptunium too high and the empty ones too low, so the real gap may be much wider than r²SCAN's.", "r²SCAN+rVV10 can choose the wrong magnetic order, or give one to a crystal that really has none."], "caution": "Some of these results are doubtful; see the notes after them.", "values": {"electron_mass_mₑ": 7.7, "electron_masses_by_direction_mₑ": {"in the ab plane": 6.0, "along c": 18}, "electron_density_of_states_mass_mₑ": 4.6, "effective_density_of_conduction_states_at_300_K_per_cm3": 2.5e+20, "distance_to_the_next_conduction_band_of_its_spin_eV": 0.0, "hole_mass_mₑ": 0.84, "hole_masses_by_direction_mₑ": {"in the ab plane": 0.6, "along c": 3.7}, "hole_density_of_states_mass_mₑ": 0.97, "effective_density_of_valence_states_at_300_K_per_cm3": 2.4e+19, "distance_to_the_next_valence_band_of_its_spin_eV": 0.17}, "structure": {"cell": {"a": 8.334, "c": 24.14}, "sites": [["Rb", "9d", 0.5, 0, 0.5], ["Np", "3a", 0, 0, 0], ["Sb", "9e", 0.5, 0, 0], ["Se", "6c", 0, 0, 0.2667], ["Se", "18h", 0.164, 0.836, 0.0646]], "relaxed_in": "r²SCAN+rVV10", "starting_structure": "a calculated one from the Alexandria database"}, "ground_state": {"method": "r²SCAN+rVV10", "program": "dft", "energy_above_hull_meV_per_atom": 31, "magnetic_order": "antiferromagnetic"}, "notes_on_the_results": {"notes": ["The magnetic cell is twice as large as the crystal's primitive cell. That folds the bands, so the next band can be the same one, brought from another wavevector.", "A check of the slopes at some points suggests that the interpolation makes the electrons about 9% too heavy.", "The remaining notes are on the crystal's structure and ground state.", "The spins lie 8.3 Å or more apart and hardly couple, so they would be paramagnetic at all but the lowest temperatures."]}, "run_times": {"this_property": ["r²SCAN+rVV10 single point with band energies, 6 runs (30 atoms, 54 k-points, spin-polarised): from 3.8 min (bands at 22 k-points) to 20 min (bands at 320 k-points) on 16 vCPUs (Intel Xeon), summing to 87 min.", "BoltzTraP2, band interpolation and Boltzmann transport (30 atoms, 20 bands, 649 irreducible k-points): 11 s on 4 vCPUs (AMD EPYC).", "Together these used 23 vCPU-hours."]}}